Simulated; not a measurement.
{"material": "amorphous SiO₂/largely crystalline HfO₂ with an oxide layer of 75% Pb and 25% Cs", "family": "dipole layers between amorphous silica and largely crystalline hafnia", "design": {"dopant": "Cs", "codopant": "Pb", "share": 75}, "added_cations_1e14_per_cm2": {"Cs": 1.81, "Pb": 5.44}, "method": "Learned potentials made this structure. NEP89 quenched the two films, and PET-MAD relaxed them, and then, with every mass set to 25 u, melted the middle of the stack at 5000 K, held it at 3200 K for 4.5 ps, cooled it to 1400 K in 9 ps and then to 100 K, and relaxed it. r²SCAN at 500 eV (PAW, Γ point, dipole correction) then relaxed it for up to 12 steps, towards 0.12 eV/Å. Atoms tagged 0 stayed where the potentials put them, and those tagged 2 moved as one body. The undoped stacks' and crystalline oxides' values were calculated beforehand in the DFT code, with the same PAW files. A threshold shift is the vacuum step of a blank, which is the same stack with a layer of HfO₂, less this stack's.", "check_against_measurements": "This method missed its check: for six elements, differences between mean shifts were 0.32 V off, where 0.25 was allowed and predicting no change gives 0.44. That supports a large change's direction, and not its size. The other quantities are unchecked. No measured shift was compared for Cs. No measured shift was compared for Pb.", "limits": "There is no silicon channel, gate metal or fixed charge, and the layer was put at the interface by hand. The potentials have no explicit long-range electrostatics. PET-MAD's energies favour large dipoles more than r²SCAN's do, so it probably exaggerates differences between layers. The slab's free faces can set its gap. The melt's height is fixed by an assumed volume for each oxide, which the added thickness mostly repeats.", "note": "This is one small glass. Its step scatters from glass to glass by 0.6 to 1.2 V, depending on the layer, so only the mean of many is a prediction. A state's shares are as the DFT code divides it among the atoms, and another division would give other shares.", "zero_of_the_shifts": "The blank only adds HfO₂ to HfO₂, which should shift nothing, yet its vacuum step lies 0.26 ± 0.05 V from that of the stack with no layer, for an unknown cause. So the zero of these shifts is unsure by about that much, and those from the blank were mostly more negative than the measured ones.", "threshold_shift_of_all_cells_V": {"mean": -1.32, "standard_error": 0.08, "cells": 127, "mean_from_the_stack_with_no_layer": -1.052}, "r2SCAN": {"vacuum_step_hafnia_less_silica_eV": 0.424, "slab_gap_eV": 3.098, "highest_filled_state_shares": {"Si": 0.0, "O": 0.96, "Hf": 0.04, "Pb": 0.0, "Cs": 0.0}, "lowest_empty_state_shares": {"Si": 0.0, "O": 0.38, "Hf": 0.04, "Pb": 0.53, "Cs": 0.05}, "threshold_shift_V": -2.516, "largest_force_left_eV_per_angstrom": 0.839, "dopants": {"Cs": {"effective_coordination_number": 3.88, "oxygen_bond_angstrom": 2.943, "share_of_its_oxygens_on_Si": 0.29, "share_of_its_oxygens_on_Hf": 0.86}, "Pb": {"effective_coordination_number": 3.07, "oxygen_bond_angstrom": 2.292, "share_of_its_oxygens_on_Si": 0.14, "share_of_its_oxygens_on_Hf": 0.79}}, "Si_O_Si_bridges": 46, "oxygens_on_one_Si": 4, "O_O_bonds": 0}, "structure_from_the_learned_potentials": {"cell_angstrom": [10.5, 10.5, 30.0], "elements": "Si O Si Si Si O O O O Si O O Si O O O O O Si O O Si O O Si Si O Si O Si O O O O Si O O Si O Si O O O Si Si O Si Si Si O Si O O O Si O O O O O O O O Si O O O O O Si O O O Hf Hf Hf Hf Hf Hf O Hf O Hf O O O O O Hf Hf O O O O Hf O O O Hf O O O O O Hf O O O O Hf Hf Hf Hf O O O O O O O O Hf O Hf O O O Hf O O O O Hf O O O O Hf O Hf O O Hf O O O Pb Cs Pb Cs O Pb O O O Pb Pb Pb O", "tags": "111101100011101111100011001001100010010001111001001111000110010000110111121221211111212122211222211112121211212212112211112112211122112222221222111111111111111", "positions_angstrom": [[8.923, 8.501, 12.061], [9.295, 10.074, 12.143], [6.076, 7.731, 11.736], [2.311, 7.312, 9.574], [8.864, 7.868, 6.445], [10.177, 1.997, 11.917], [1.69, 6.032, 10.384], [5.533, 2.681, 6.783], [7.373, 4.471, 6.143], [2.384, 2.802, 8.998], [1.782, 6.577, 12.982], [9.258, 3.932, 10.435], [5.134, 4.892, 11.74], [10.433, 10.126, 8.673], [5.814, 1.766, 10.427], [8.74, 1.094, 9.928], [9.017, 8.078, 10.49], [3.3, 1.792, 9.847], [7.888, 7.454, 9.485], [9.747, 3.645, 5.494], [7.304, 3.575, 8.587], [9.928, 2.061, 5.874], [5.936, 6.191, 12.272], [2.738, 10.086, 12.723], [4.35, 5.27, 8.902], [6.373, 3.944, 7.293], [2.466, 8.455, 10.679], [0.784, 9.171, 7.661], [3.167, 4.187, 8.783], [2.015, 5.458, 11.866], [0.975, 4.221, 12.062], [6.188, 0.344, 5.764], [8.029, 0.079, 7.609], [1.421, 7.861, 8.347], [0.101, 3.306, 11.052], [2.064, 2.247, 7.535], [4.922, 0.519, 8.116], [6.043, 2.039, 12.025], [10.311, 8.581, 6.524], [8.949, 4.845, 6.275], [3.718, 6.763, 8.982], [10.496, 5.495, 14.58], [7.36, 8.322, 12.56], [8.515, 4.511, 9.126], [4.658, 0.919, 9.666], [1.906, 10.106, 6.978], [2.13, 1.106, 6.402], [8.92, 1.026, 11.533], [5.07, 1.144, 6.616], [5.334, 5.141, 7.634], [3.508, 9.31, 11.581], [4.664, 8.323, 12.211], [4.413, 10.086, 10.489], [7.88, 5.87, 9.678], [7.746, 10.481, 6.003], [3.649, 1.097, 5.818], [9.071, 6.394, 5.77], [5.254, 4.89, 10.159], [5.966, 3.656, 12.339], [9.815, 1.931, 7.503], [0.899, 1.515, 5.403], [4.96, 1.385, 12.988], [9.45, 4.824, 7.832], [9.256, 0.728, 8.442], [8.181, 7.773, 7.93], [7.981, 8.925, 5.564], [3.54, 4.896, 12.106], [7.588, 1.549, 12.307], [8.751, 1.072, 5.286], [0.497, 6.873, 13.956], [6.447, 7.896, 10.152], [1.011, 2.927, 9.797], [0.261, 4.345, 19.706], [7.064, 9.143, 24.284], [1.128, 8.318, 17.003], [8.814, 6.559, 23.186], [5.312, 1.307, 23.183], [3.489, 1.799, 20.03], [5.312, 6.556, 23.187], [4.532, 9.055, 19.795], [6.982, 1.136, 20.076], [1.636, 5.028, 17.094], [1.57, 1.288, 17.302], [3.481, 6.289, 18.992], [1.811, 10.438, 24.654], [8.943, 1.32, 20.929], [0.067, 5.15, 22.706], [3.743, 3.804, 20.178], [0.064, 9.146, 24.285], [1.812, 6.557, 23.19], [0.06, 10.4, 22.701], [1.787, 6.328, 21.0], [1.818, 1.276, 21.073], [3.561, 10.395, 22.699], [0.063, 3.893, 24.287], [7.064, 2.42, 22.895], [1.811, 2.744, 24.711], [5.412, 6.849, 21.062], [0.46, 3.909, 15.853], [5.274, 1.223, 18.628], [8.681, 6.566, 21.062], [8.814, 7.994, 24.712], [3.817, 0.715, 16.271], [5.312, 10.436, 24.656], [7.282, 7.984, 20.515], [0.064, 7.676, 22.895], [0.153, 0.909, 18.973], [5.801, 8.982, 16.803], [8.811, 10.436, 24.66], [3.46, 7.562, 20.469], [8.814, 1.308, 23.185], [3.563, 9.143, 24.284], [0.018, 7.134, 20.33], [1.813, 7.997, 24.714], [3.016, 8.51, 17.249], [1.545, 8.733, 20.386], [7.065, 10.393, 22.7], [3.562, 7.669, 22.898], [10.395, 2.712, 17.398], [7.172, 9.792, 19.439], [0.136, 7.252, 18.377], [4.369, 9.825, 17.987], [0.062, 2.428, 22.892], [0.336, 10.314, 20.619], [7.219, 7.149, 18.802], [7.064, 7.67, 22.896], [8.81, 5.186, 24.657], [2.155, 4.715, 19.043], [7.766, 2.635, 18.992], [0.58, 10.143, 16.695], [5.313, 2.744, 24.709], [3.559, 5.143, 22.704], [9.737, 2.675, 19.336], [5.31, 1.556, 21.08], [7.06, 5.144, 22.701], [3.562, 2.42, 22.896], [5.311, 5.185, 24.659], [3.562, 3.892, 24.287], [8.814, 2.744, 24.713], [1.81, 1.309, 23.182], [6.668, 1.203, 15.664], [5.313, 7.995, 24.71], [7.063, 3.892, 24.285], [1.813, 5.187, 24.666], [9.375, 8.876, 20.462], [9.824, 7.584, 13.026], [2.646, 1.714, 13.235], [4.188, 6.3, 16.045], [5.849, 4.667, 20.403], [7.645, 5.394, 14.522], [0.988, 7.838, 15.111], [8.826, 1.186, 15.191], [9.183, 3.249, 15.098], [2.497, 2.789, 18.4], [2.731, 0.346, 18.713], [5.217, 2.44, 16.771], [5.283, 10.129, 14.798], [7.864, 8.779, 17.484], [1.657, 2.382, 15.439]]}, "structure_after_r2SCAN": {"cell_angstrom": [10.5, 10.5, 30.0], "elements": "Si O Si Si Si O O O O Si O O Si O O O O O Si O O Si O O Si Si O Si O Si O O O O Si O O Si O Si O O O Si Si O Si Si Si O Si O O O Si O O O O O O O O Si O O O O O Si O O O Hf Hf Hf Hf Hf Hf O Hf O Hf O O O O O Hf Hf O O O O Hf O O O Hf O O O O O Hf O O O O Hf Hf Hf Hf O O O O O O O O Hf O Hf O O O Hf O O O O Hf O O O O Hf O Hf O O Hf O O O Pb Cs Pb Cs O Pb O O O Pb Pb Pb O", "tags": "111101100011101111100011001001100010010001111001001111000110010000110111121221211111212122211222211112121211212212112211112112211122112222221222111111111111111", "positions_angstrom": [[8.892, 8.561, 11.995], [9.26, 10.127, 12.074], [6.069, 7.705, 11.694], [2.328, 7.358, 9.601], [8.864, 7.868, 6.445], [10.253, 2.014, 11.893], [1.681, 6.134, 10.469], [5.533, 2.681, 6.783], [7.373, 4.471, 6.143], [2.384, 2.802, 8.998], [1.689, 6.618, 13.14], [9.29, 3.946, 10.435], [5.099, 4.913, 11.764], [10.433, 10.126, 8.673], [5.81, 1.773, 10.436], [8.748, 1.146, 9.899], [8.996, 8.117, 10.434], [3.296, 1.771, 9.811], [7.871, 7.446, 9.474], [9.747, 3.645, 5.494], [7.304, 3.575, 8.587], [9.928, 2.061, 5.874], [6.025, 6.16, 12.24], [2.835, 10.079, 12.813], [4.35, 5.27, 8.902], [6.373, 3.944, 7.293], [2.474, 8.548, 10.661], [0.784, 9.171, 7.661], [3.167, 4.187, 8.783], [1.979, 5.561, 11.965], [0.954, 4.308, 12.095], [6.188, 0.344, 5.764], [8.029, 0.079, 7.609], [1.421, 7.861, 8.347], [0.15, 3.356, 11.083], [2.064, 2.247, 7.535], [4.922, 0.519, 8.116], [6.078, 2.023, 12.035], [10.311, 8.581, 6.524], [8.949, 4.845, 6.275], [3.718, 6.763, 8.982], [10.279, 5.738, 14.745], [7.331, 8.381, 12.476], [8.525, 4.503, 9.138], [4.659, 0.912, 9.68], [1.906, 10.106, 6.978], [2.13, 1.106, 6.402], [8.971, 1.105, 11.5], [5.07, 1.144, 6.616], [5.334, 5.141, 7.634], [3.534, 9.334, 11.627], [4.641, 8.239, 12.169], [4.461, 10.085, 10.521], [7.885, 5.865, 9.672], [7.746, 10.481, 6.003], [3.649, 1.097, 5.818], [9.071, 6.394, 5.77], [5.222, 4.876, 10.177], [5.774, 3.603, 12.395], [9.815, 1.931, 7.503], [0.899, 1.515, 5.403], [5.261, 1.135, 13.072], [9.45, 4.824, 7.832], [9.256, 0.728, 8.442], [8.181, 7.773, 7.93], [7.981, 8.925, 5.564], [3.528, 5.07, 12.165], [7.683, 1.738, 12.241], [8.751, 1.072, 5.286], [0.363, 7.033, 14.026], [6.416, 7.868, 10.1], [1.034, 2.999, 9.803], [-0.451, 5.012, 19.813], [6.54, 9.265, 24.356], [0.661, 8.637, 17.029], [8.29, 6.681, 23.257], [4.788, 1.429, 23.255], [2.919, 2.014, 20.119], [4.788, 6.679, 23.258], [3.859, 9.454, 19.738], [6.479, 1.394, 20.222], [1.254, 5.185, 17.366], [0.727, 1.646, 17.666], [3.066, 6.572, 19.146], [1.287, 10.56, 24.726], [8.409, 1.519, 21.094], [-0.457, 5.272, 22.778], [3.356, 3.979, 19.96], [-0.461, 9.268, 24.357], [1.288, 6.679, 23.262], [-0.464, 10.522, 22.773], [1.308, 6.529, 21.026], [1.35, 1.269, 21.135], [3.037, 10.517, 22.771], [-0.461, 4.016, 24.359], [6.54, 2.542, 22.967], [1.286, 2.866, 24.782], [4.869, 7.227, 21.161], [-0.033, 4.194, 16.104], [5.06, 1.436, 18.538], [8.144, 6.744, 21.165], [8.29, 8.117, 24.784], [4.195, 0.821, 15.795], [4.788, 10.558, 24.728], [6.781, 8.234, 20.723], [-0.46, 7.798, 22.967], [-0.608, 1.134, 19.137], [5.426, 9.03, 16.956], [8.287, 10.558, 24.732], [2.928, 7.926, 20.557], [8.29, 1.43, 23.257], [3.039, 9.265, 24.355], [-0.538, 7.2, 20.322], [1.289, 8.119, 24.786], [2.545, 8.894, 17.27], [0.997, 8.95, 20.353], [6.541, 10.515, 22.771], [3.038, 7.792, 22.97], [9.615, 3.18, 17.626], [6.666, 10.023, 19.616], [-0.362, 7.54, 18.336], [4.02, 10.116, 17.911], [-0.462, 2.55, 22.964], [-0.281, 10.455, 20.718], [6.635, 7.327, 19.026], [6.54, 7.792, 22.968], [8.286, 5.308, 24.729], [1.635, 5.05, 19.326], [7.286, 3.045, 19.313], [0.014, 10.448, 16.836], [4.789, 2.866, 24.781], [3.035, 5.265, 22.775], [9.26, 3.097, 19.607], [4.734, 1.664, 21.113], [6.536, 5.266, 22.773], [3.038, 2.543, 22.968], [4.787, 5.307, 24.731], [3.038, 4.014, 24.359], [8.29, 2.866, 24.784], [1.286, 1.431, 23.253], [7.083, 0.91, 16.05], [4.789, 8.117, 24.782], [6.539, 4.014, 24.357], [1.289, 5.309, 24.738], [8.825, 9.002, 20.486], [9.774, 7.639, 12.946], [3.144, 1.468, 13.986], [3.731, 6.484, 16.302], [5.388, 5.133, 20.196], [7.391, 5.787, 14.814], [0.703, 8.154, 15.109], [8.984, 1.345, 14.897], [8.838, 3.454, 15.082], [1.204, 3.037, 19.217], [2.468, 0.99, 18.37], [5.695, 2.478, 16.741], [5.806, 9.956, 14.913], [7.533, 8.951, 17.782], [1.072, 2.604, 15.888]]}, "run_times": ["melt and quench of 2 cells with the learned potential PET-MAD, 64 runs (159 atoms): 3,173 to 6,071 s each on 4 vCPUs (AMD EPYC).", "r²SCAN relaxation, 127 runs (159 atoms): 117 to 1,198 s each on 16 vCPUs (AMD EPYC, Intel Xeon).", "HSE06 single point, 4 runs (159 atoms): 474 to 796 s each on 16 vCPUs (AMD EPYC, Intel Xeon)."]}